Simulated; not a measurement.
{"formula": "Sc2V3Si4", "space_group": "P4_12_12", "property": "magnetic moments under pressure", "method": {"name": "r²SCAN, from cells of slightly less and more volume with the shape and atoms relaxed, at 0 K", "program": "dft", "known_error": "In our tests of r²SCAN on three strongly magnetic metals, the net moment's fall with pressure was within 12% of the measured one in two of them, but three times too small in YFe₂, and in 29 crystals whose d ln m/d ln V was 1 or more, another meta-GGA found no magnetic order in half, and typically differed by a factor of two in the rest."}, "caution": "The crystal's structure or ground state is in some doubt; see the notes after the results.", "values": {"log_moment_slope_with_log_volume": null, "hydrostatic_bulk_modulus_GPa": 145}, "structure": {"cell": {"a": 6.605, "c": 12.228}, "sites": [["Sc", "8b", 0.0021, 0.3376, 0.2196], ["V", "4a", 0.1689, 0.1689, 0], ["V", "8b", 0.0084, 0.8433, 0.1236], ["Si", "8b", 0.0408, 0.294, 0.8141], ["Si", "8b", 0.1297, 0.7965, 0.9303]], "relaxed_in": "r²SCAN", "starting_structure": "a calculated one from the Materials Project"}, "ground_state": {"method": "r²SCAN", "program": "dft", "energy_above_hull_meV_per_atom": 0, "magnetic_order": "ferrimagnetic", "kind_of_order_is_decided_in_this_method": false}, "notes_on_the_results": {"notes": ["With 2% less and more volume (steps of 0.02 in ln V), and the shape and atoms relaxed, in the same magnetic order, the pressure changes by +3.15 and −2.65 GPa, which is a bulk modulus of 145 GPa. Each 1% of volume changes a by 0.35% and c by 0.30%.", "The moments are lost when squeezed, so no slope is given. From the squeezed cell to the stretched one, the integral of the spin density's size is 0.000, 0.050 and 0.162 μB per atom.", "The remaining notes are on the crystal's structure and ground state.", "The magnetic order is undecided, since the lowest states are too close to rank with confidence. DFT often gives a metal weak moments that the real one lacks, so this one's may not be real."]}, "run_times": {"this_property": ["r²SCAN relaxation in a fixed cell, 6 runs (36 atoms, 192 k-points, spin-polarised): from 3.0 min (1 step) to 7.8 min (3 steps) on 16 vCPUs (AMD EPYC), summing to 34 min."]}}